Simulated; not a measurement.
{"formula": "CeS", "space_group": "Fm-3m", "property": "the elastic constants, and the bulk, shear and Young's moduli", "method": {"name": "small strains, starting from the crystal as relaxed in rVV10", "program": "VASP 6.6.1", "run_in": "rVV10", "as_run": ["VASP strained the relaxed crystal, in rVV10."], "in_general": "The cell is strained slightly along each independent direction, its atoms are relaxed, and the elastic constants are read from the stresses, in the ground state's own method and magnetic order. The moduli are Hill's means for a dense polycrystal at 0 K. They say how a perfect crystal gives at first, and nothing of when it yields or breaks. Our DFT code, VASP or ABINIT gives the forces and stresses, and our own scripts fit the constants to them. Outside our DFT code they also relax the atoms, and they correct VASP's stress for its cutoff.", "caveats": ["The ground state's runs didn't search the filling of the open d or f shell, so a state of lower energy, perhaps with a gap, may have been missed."]}, "notes": ["VASP strained the relaxed crystal, in rVV10."], "caution": "Some of these results are doubtful; see the notes after them.", "structure": {"cell": {"a": 5.769}, "sites": [["Ce", "4a", 0, 0, 0], ["S", "4b", 0.5, 0.5, 0.5]], "relaxed_in": "rVV10", "starting_structure": "a measured one from the Crystallography Open Database"}, "values": {"bulk_modulus_in_GPa": 73, "shear_modulus_in_GPa": 48, "Young's_modulus_in_GPa": 119}, "notes_on_the_results": {"notes": ["Elastic constants in GPa (atoms relaxed under strains of about 2%, averaged over magnetic domains): C₁₁ = 206, C₁₂ = 6.0, C₄₄ = 28.2.", "A polycrystal, by Hill's mean: bulk modulus 72.6 GPa, shear modulus 48.3 GPa, Young's modulus 119 GPa, Poisson's ratio 0.23. The crystal is so anisotropic that the mean is only a rough guide, since Reuss's and Voigt's bounds put the shear modulus between 39.6 and 57.0 GPa."]}, "run_times": {"this_calculation": ["The learned potential PET-OMat, finite-difference Hessian to precondition DFT's relaxation, 9 runs (4 atoms): 1 s each on 4 vCPUs (AMD EPYC), summing to 9 s.", "VASP, rVV10 relaxation in a fixed cell for the elastic constants, 9 runs (4 atoms, 18×18×18 k-mesh, spin-polarised, 1 step): 48 min to 2.7 h each on 16 vCPUs, summing to 15 h.", "Together these used 244 vCPU-hours."]}}